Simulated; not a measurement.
{"formula": "Y6Te2Se", "space_group": "C2/m", "property": "orbital make-up of the electronic states", "method": {"name": "r²SCAN+rVV10, with Löwdin's projections of the states", "program": "our DFT code", "known_error": "In our tests on 61 crystals, our DFT code and VASP agreed within 0.05 eV on a centre and 1 point on a share nine times in ten, but another choice of orbitals often changes a share by 10 to 60% of itself, and typically moves a centre by 0.1 eV, or by 0.3 for an early metal's d and 0.7 for a metal's p."}, "notes": ["Our DFT code projects the states on free atoms' orbitals, made orthogonal by Löwdin's method, and our own script averages over energy, so counts and shares are approximate.", "A shell's centre is the mean energy of the middle 80% of its filled states, over all its element's atoms, and its marks are the means around their 10% and 90% points. Its count includes its share of the bonds, so a formally empty shell has one too.", "Energies are from the Fermi level, and states are counted down to −17 eV. A shell may have gaps between its marks, so its centre is a mean and needn't be a level. Weight in a distant band can pull a mark far out, and the centre too.", "Densities of states are of both spins, and are converged to about 5%, except beside narrow peaks and in dips. Those at the Fermi level are averaged over about 0.1 eV, so beside a steep edge they take in its tail.", "The rest of the states lies in shells that aren't named, such as most elements' outer s, or in no orbital, as between the atoms. Most metals' empty p shells aren't projected on, so their neighbours' counts and shares take in part of that weight.", "The d shell of Y is wide enough to take in part of the neighbours' states, so its weight in the filled states and at the Fermi level can be too high.", "These states are calculated without spin–orbit coupling, which would split Se 4p and Te 5p."], "structure": {"cell": {"a": 12.464, "b": 4.063, "c": 9.943, "beta": 92.91}, "sites": [["Y", "4i", 0.0551, 0, 0.2777], ["Y", "4i", 0.3574, 0, 0.0609], ["Y", "4i", 0.3606, 0, 0.4528], ["Te", "4i", 0.2534, 0, 0.7511], ["Se", "2a", 0, 0, 0]], "relaxed_in": "r²SCAN+rVV10", "starting_structure": "a calculated one from the Alexandria database"}, "values": {"filled_shells": {"Y 4d": {"electrons_per_atom": 2.2, "centre_eV": -1.75, "lower_mark_eV": -6.6, "upper_mark_eV": -0.2}, "Te 5s": {"electrons_per_atom": 1.6, "centre_eV": -12.61, "lower_mark_eV": -12.8, "upper_mark_eV": -11.9}, "Te 5p": {"electrons_per_atom": 4.4, "centre_eV": -4.4, "lower_mark_eV": -5.5, "upper_mark_eV": -3.2}, "Se 4p": {"electrons_per_atom": 4.5, "centre_eV": -5.1, "lower_mark_eV": -5.9, "upper_mark_eV": -4.1}}, "states_at_the_fermi_level_per_eV_per_atom": 0.55, "mean_states_per_eV_per_atom_in_ranges_from_the_fermi_level": {"−1.5 to 0 eV": 0.81, "−0.3 to 0 eV": 1.03, "0 to 0.3 eV": 0.56, "0 to 1.5 eV": 0.7}, "shares_at_the_fermi_level_percent": {"Y 4d": 85, "Te 5p": 2, "Se 4p": 1, "the rest": 11}, "states_at_the_fermi_level_per_eV_per_atom_of_its_element": {"Y 4d": 0.71, "Te 5s": 0.01, "Te 5p": 0.062, "Se 4p": 0.053}}, "ground_state": {"method": "r²SCAN+rVV10", "program": "our DFT code", "energy_above_hull_meV_per_atom": 34, "magnetic_order": "none"}, "notes_on_the_results": {"notes": ["Within 1.5 eV of the Fermi level the density of states, per eV and atom and averaged over about 0.1 eV, is highest (1.27) at −0.25 eV. It stays above half of that from −1.08 to −0.03 eV. Within 1.5 eV of the Fermi level it is lowest (0.40) at the lower end of that range."]}, "run_times": {"this_property": ["Our DFT code, r²SCAN+rVV10 single point with density of states (9 atoms, 324 k-points, 2,023-point k-mesh for the density of states): 63 s on 16 vCPUs (AMD EPYC)."]}}